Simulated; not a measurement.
{"formula": "Cu2ZnGeSe2S2", "space_group": "Pmn2_1", "property": "point defect", "of": {"defect": "Zn vacancy"}, "method": {"name": "HSE06 supercell at one k-point, with the atoms held where r²SCAN left them after a search in PBEsol, and corrected for its size", "program": "VASP 6.6.1, with our DFT code for the band gap and the permittivities, and pydefect 0.10.1 for the correction"}, "notes": ["Charges from +2 to −2 were calculated, in a supercell of 64 atoms whose images lie 12.0 Å apart. There, at one mean-value k-point, away from Γ, VASP relaxed 15 defect structures with PBEsol, and then, with r²SCAN, the best at each charge that the defect held. A relaxation stops, often at its first step in the second functional, once it is predicted to gain under 4 meV more in the first or 8 meV in the second, and that gain is counted. One that runs out of steps may have up to 50 meV left. The size correction (after Kumagai and Oba) uses a static permittivity of 10.4 to 11.2 by axis.", "At a charge of 0 or above, the vacancy's holes can bond the anions around it in many ways. So further starting structures brought those anions together, or moved one towards the empty site. The most promising new structures, if any, were also relaxed in r²SCAN, and count where it finds them clearly lower. A still lower one isn't ruled out.", "The remaining notes are on the crystal's structure and ground state.", "r²SCAN puts Cu's and Ag's filled d levels too high, so such a compound's gap is typically 0.6 to 1.1 eV too narrow, and can close."], "caution": "Some of these results are doubtful; see the notes after them.", "values": {"host_band_gap_eV": 1.45, "stable_charges": [0, -1, -2], "further_charges_may_be_stable": true, "transition_levels": [{"charges": "0/-1", "above_valence_band_eV": null, "below_conduction_band_eV": null}, {"charges": "-1/-2", "above_valence_band_eV": null, "below_conduction_band_eV": null}]}, "structure": {"cell": {"a": 7.672, "b": 6.646, "c": 6.309}, "sites": [["Cu", "4b", 0.249, 0.1895, 0], ["Zn", "2a", 0, 0.3541, 0.485], ["Ge", "2a", 0, 0.6616, 0.9889], ["Se", "4b", 0.2479, 0.8385, 0.1195], ["S", "2a", 0, 0.3431, 0.1126], ["S", "2a", 0, 0.6768, 0.6288]], "relaxed_in": "r²SCAN", "starting_structure": "a calculated one from the Materials Project"}, "ground_state": {"method": "r²SCAN", "program": "our DFT code", "energy_above_hull_meV_per_atom": 7, "magnetic_order": "none"}, "notes_on_the_results": {"notes": ["VASP then ran HSE06 on two of the defect's structures and on the perfect cell, with the atoms held. Those are the states that were stable in r²SCAN or might become so, and the hybrid hasn't tested any other charge. The valence-band top is the perfect cell's highest level, moved by r²SCAN's step from its k-point to the true top, and the gap of 1.5 eV is HSE06's by our DFT code.", "A carrier is widely spread in the hybrid. In so small a cell its exchange with itself and the size correction then make its level too deep, so that isn't settled. In our tests such acceptors came out 0.15 to 0.35 eV deeper than measured.", "As the Fermi level rises through the gap, the defect's charge goes from 0 to −1, then −2. (0/−1) isn't settled: at a charge of 0, a further hole may well be held like the one before it, but this method can't show by how much. (−1/−2) isn't settled, and came out 0.44 eV above the valence-band top and 1.01 eV below the conduction-band bottom. It isn't known whether the defect can turn positive.", "Counting from the valence-band top, the study from r²SCAN's energies, in the same gap, has (0/−1) shallow, about 0.057 eV from the valence-band top by a hydrogen-like model; (−1/−2) shallow, about 0.23 eV from the valence-band top by a hydrogen-like model.", "At a charge of −2, its 2 nearest S (at first 2.34 Å away) move about 0.05 Å inwards, and its 2 nearest Se (at first 2.47 Å away) move about 0.15 Å inwards. At a charge of −1, with one unpaired electron, its 2 nearest S (at first 2.34 Å away) move about 0.1 Å inwards, and its 2 nearest Se (at first 2.47 Å away) move about 0.1 Å inwards.", "At a charge of −1 a carrier has a wide orbital, which in so small a cell gains up to 0.10 eV too much by exchange with itself, so it may be bound that much less.", "The remaining notes are on the crystal's structure and ground state.", "Learned potentials relaxed some other structures of this formula and put them higher, and DFT didn't calculate them, so one may still be lower."], "on_the_method": {"known_error": "This sort of defect wasn't checked systematically, but donors' levels deeper than 0.1 eV were 0.3 eV from measured ones on average, and anion vacancies' 0.5 eV."}}, "run_times": {"this_property": ["Our DFT code, r²SCAN single point (16 atoms, 36 k-points): 24 s on 4 vCPUs (Intel Xeon Platinum 8488C).", "Our DFT code, HSE06 single point (16 atoms, 54 k-points): 2.1 min on 16 vCPUs (Intel Xeon).", "Our DFT code, r²SCAN single point with band energies (16 atoms, 64 k-points, bands at 4 k-points): 47 s on 4 vCPUs (Intel Xeon Platinum 8259CL).", "Our DFT code, r²SCAN DFPT Γ-point phonons, permittivity and Born charges with their ground state (16 atoms, 120 k-points, further k-points of its own for the field's response): 3.0 min on 16 vCPUs (AMD EPYC).", "pydefect, finite-size charge corrections, 9 runs: 2 to 3 s each on 4 vCPUs, summing to 19 s.", "Its runs, timed or not, include those on the perfect crystal, and the semilocal search for the defect's structures."]}}